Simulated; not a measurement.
{"formula": "NaSr2NpTe4", "space_group": "P2/m", "property": "band gap", "method": {"name": "HSE06, without phonons or spin–orbit coupling", "program": "dft", "known_error": "We have no test on such magnets, and in our tests on four magnetic dioxides of actinides HSE06 missed the measured gap by 0.3 eV on average."}, "notes": ["Whether the gap is direct is judged in the zone of the magnetic cell, which is twice as large as the crystal's primitive cell and folds its bands.", "Spin–orbit coupling, which is left out, splits a partly filled f shell, and may change this gap markedly.", "The remaining notes are on the crystal's structure and ground state.", "A partly filled 5f shell has several states in r²SCAN, and a calculation can end in one that is up to 0.1 eV per atom above the lowest, with another gap and another ranking of the magnetic orders.", "The ground state's moments on neptunium are the spins alone, without the orbital moments that spin–orbit coupling brings. The real moments on neptunium, and their order, may be quite different, or they may vanish.", "r²SCAN+rVV10 can choose the wrong magnetic order, or give one to a crystal that really has none."], "caution": "Some of these results are doubtful; see the notes after them.", "values": {"band_gap_eV": 1.55, "gap_type": "direct", "least_direct_gap_eV": 1.55, "band_gap_with_spin_orbit_eV": null}, "structure": {"cell": {"a": 7.966, "b": 4.621, "c": 7.964, "beta": 108.91}, "sites": [["Na", "1a", 0, 0, 0], ["Sr", "1e", 0.5, 0.5, 0], ["Sr", "1g", 0.5, 0, 0.5], ["Np", "1f", 0, 0.5, 0.5], ["Te", "2m", 0.2363, 0, 0.7428], ["Te", "2n", 0.2402, 0.5, 0.2534]], "relaxed_in": "r²SCAN+rVV10", "starting_structure": "a calculated one from the Alexandria database"}, "ground_state": {"method": "r²SCAN+rVV10", "program": "dft", "energy_above_hull_meV_per_atom": 30, "band_gap_eV": 1.01, "band_gap_with_spin_orbit_eV": 0.79, "magnetic_order": "antiferromagnetic"}, "notes_on_the_results": {"notes": ["HSE06's state is the lower of two that were found with the d or f orbitals filled differently, by 7 meV per atom.", "HSE06 with spin–orbit coupling isn't set up here for magnets. The change that the coupling makes in r²SCAN+rVV10 would leave a gap of 1.33 eV, but what it does to this partly filled shell there needn't hold in HSE06."]}, "run_times": {"this_property": ["HSE06 single point with band energies (16 atoms, 18 k-points, bands at 5 k-points, spin-polarised): 27 min on 16 vCPUs (Intel Xeon).", "HSE06 single point with band energies (16 atoms, 18 k-points, bands at 5 k-points, spin-polarised): 9.2 min on 32 vCPUs (AMD EPYC).", "PBEsol+U single point, 3 runs (16 atoms, 6 k-points, spin-polarised): 9 to 66 s each on 4 vCPUs (AMD EPYC), summing to 1.9 min.", "PBEsol+U search for the lowest filling of the orbitals (16 atoms, 6 k-points, spin-polarised, light settings): 1.7 min on 4 vCPUs (AMD EPYC).", "Together these used 12 vCPU-hours."]}}